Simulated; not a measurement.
{"formula": "RaY2CoO5", "space_group": "Immm", "property": "relaxed structure and formation energy", "method": {"name": "r²SCAN+U (U = 2.3 eV on Co)", "program": "dft", "known_error": "On oxides and halides with a U in our tests, it missed measured formation enthalpies by 0.03 eV per atom and volumes by 1% on average."}, "notes": ["DFT took every step of the relaxation. No distortion of lower symmetry was looked for, except any that an order of spins or orbitals brings, so the crystal may be unstable against one.", "The values with spin–orbit coupling rest on a further run, with no atom moved and the spins started along c. All the others leave it out.", "The hull is built from a list of measured and predicted phases of these elements, in the same method. Most of those were relaxed by a learned potential and then loosely by DFT, which in a few left the potential's cell as it was.", "The energies of the metals with a U, and of O₂, F₂ and Cl₂, each have a shift that is fitted to measured formation enthalpies.", "A label such as O1 counts that element's sites, in the structure's order.", "The formation energy is relative to bcc Ra, hcp Y (ferromagnetic in r²SCAN, unlike the real metal; the moments lower that metal by about 40 meV per Y atom), Co's fitted energy and O₂'s fitted energy.", "Nearly all the compounds of Ra from which the hull is built are copies of like elements' compounds, so a missing competing phase is likelier than usual.", "Radium has no stable isotope, so this crystal is radioactive.", "Its gap is called direct or indirect in the zone of the magnetic cell, which is twice as large as the crystal's primitive cell and folds its bands.", "In our tests on oxides, the gap in r²SCAN with a U missed measured ones by 0.5 eV on average, and was about as often too wide as too narrow.", "r²SCAN+U can choose the wrong magnetic order, or give one to a crystal that really has none."], "caution": "Some of these results are doubtful; see the notes after them.", "structure": {"cell": {"a": 3.778, "b": 5.839, "c": 11.525}, "sites": [["Ra", "2a", 0, 0, 0], ["Y", "4j", 0.5, 0, 0.2959], ["Co", "2c", 0.5, 0.5, 0], ["O", "2d", 0.5, 0, 0.5], ["O", "8l", 0, 0.2384, 0.3477]], "relaxed_in": "r²SCAN+U (U = 2.3 eV on Co)", "before_relaxation": {"source": "a guess, made by putting other elements into another crystal's structure, with its cell estimated from like compounds, by learned potentials and a fit to DFT's volumes", "space_group": "Immm", "cell": {"a": 3.775, "b": 5.852, "c": 11.56}, "sites": [["Ra", "2a", 0, 0, 0], ["Y", "4j", 0.5, 0, 0.2967], ["Co", "2c", 0.5, 0.5, 0], ["O", "2d", 0.5, 0, 0.5], ["O", "8l", 0, 0.2413, 0.3494]]}}, "values": {"formation_energy_eV_per_atom": -3.096, "energy_above_hull_meV_per_atom": 0, "band_gap_eV": 2.76, "gap_is_direct": true, "least_direct_gap_eV": 2.76, "density_g_per_cm3": 7.09, "volume_Å3_per_atom": 14.12, "magnetic_order": "antiferromagnetic", "kind_of_order_is_decided_in_this_method": true, "net_moment_μB_per_formula_unit": 0.0, "formation_energy_with_spin_orbit_eV_per_atom": -3.096, "band_gap_with_spin_orbit_eV": 2.78, "dimensions_of_bonding": 3, "is_polar": false, "nearest_neighbours_Å": {"Co–O": 1.89, "Y–O": 2.25, "Ra–O": 2.92}, "neighbours": {"Ra": "10 O (2 at 2.92 and 8 at 3.00 Å)", "Y": "7 O (2 at 2.25, 1 at 2.35 and 4 at 2.42 Å)", "Co": "6 O (2 at 1.89 and 4 at 2.24 Å, the nearest two 180° apart) [CoO₆ octahedron, uneven bonds, angles 77 to 103°]", "O1": "2 Co at 1.89 Å (180° apart), 2 Y at 2.35 Å and 2 Ra at 2.92 Å", "O2": "1 Co at 2.24 Å, 3 Y (1 at 2.25 and 2 at 2.42 Å) and 2 Ra at 3.00 Å"}, "shortest_distances_of_other_pairs_Å": {"Y–Co": 3.02, "Ra–Co": 3.48, "Y–Y": 3.64, "Ra–Y": 3.75, "Ra–Ra": 3.78, "Co–Co": 3.78}, "lowest_mixture_of_other_formulas": [{"formula": "Y2O3", "space_group": "Ia-3", "share_of_atoms": 0.556, "formation_energy_eV_per_atom": -3.96, "structure_is_from": "the Materials Project"}, {"formula": "RaCoO2", "space_group": "P3_121", "share_of_atoms": 0.444, "formation_energy_eV_per_atom": -1.986, "structure_is_by_analogy": true}], "energy_above_that_mixture_meV_per_atom": -13}, "notes_on_the_results": {"notes": ["Through its 10 O, Ra shares faces with 2 Ra, 4 Y and 4 Co, edges with 4 Y, and corners with 2 Ra and 8 Y. Through its 7 O, Y shares faces with 2 Ra and 2 Co, edges with 2 Ra and 6 Y, and corners with 4 Ra, 1 Y and 2 Co. Through its 6 O, Co shares faces with 4 Ra and 4 Y, and corners with 4 Y and 2 Co (Co–O–Co 180°).", "Another structure of this formula, one built by analogy with a form of BaY₂CoO₅, in space group Pnma, lies 4 meV per atom below the crystal, which counts as a tie, and has nearly the same volume.", "The relaxed crystal is itself among the listed phases, one built by analogy with a form of BaGd₂CoO₅.", "Occupations of the d shells' natural orbitals, out of 1 for each spin, with U = 2.3 eV on Co: Co, majority 1.00 × 2, 0.99 × 2, 0.98 and minority 0.98 × 2, 0.18, 0.10, 0.08.", "The electrons with a U may settle in several states, and this is the lowest that a search found in this cell."]}, "run_times": {"relaxation_and_ground_state": ["r²SCAN+U single point, 15 runs: from 14 s (9 atoms, 48 k-points, light settings) to 2.5 min (9 atoms, 64 k-points, spin-polarised) on 4 vCPUs (Intel Xeon), summing to 11 min.", "r²SCAN+U single point (18 atoms, 180 k-points, spin-polarised): 21 s on 16 vCPUs (Intel Xeon).", "r²SCAN+U search for the lowest filling of the orbitals, 2 runs (spin-polarised, light settings): 14 s (18 atoms, 12 k-points) and 58 s (9 atoms, 32 k-points) on 4 vCPUs (Intel Xeon).", "r²SCAN+U relaxation (9 atoms, 64 k-points, spin-polarised, 7 steps): 2.0 min on 4 vCPUs (Intel Xeon).", "r²SCAN+U relaxation (18 atoms, 180 k-points, spin-polarised, 5 steps): 3.9 min on 16 vCPUs (Intel Xeon).", "r²SCAN+U single point with band energies, 3 runs (18 atoms, 180 k-points, spin-polarised): from 31 s (bands at 15 k-points) to 49 s (bands at 41 k-points) on 16 vCPUs (Intel Xeon), summing to 2.0 min.", "r²SCAN+U single point with band energies (18 atoms, 30 k-points, bands at 9 k-points, spin-polarised): 52 s on 4 vCPUs (Intel Xeon).", "r²SCAN+U+SOC single point with band energies (18 atoms, 30 k-points, bands at 9 k-points): 1.7 min on 16 vCPUs (Intel Xeon).", "Together these used 3.1 vCPU-hours."]}}